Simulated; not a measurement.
{"formula": "TiCo6Sn6", "space_group": "P6/mmm", "property": "orbital make-up of the electronic states", "method": {"name": "r²SCAN, with Löwdin's projections of the states", "program": "our DFT code", "known_error": "In our tests on 61 crystals, our DFT code and VASP agreed within 0.05 eV on a centre and 1 point on a share nine times in ten, but another choice of orbitals often changes a share by 10 to 60% of itself, and typically moves a centre by 0.1 eV, or by 0.3 for an early metal's d and 0.7 for a metal's p."}, "notes": ["Our DFT code projects the states on free atoms' orbitals, made orthogonal by Löwdin's method, and our own script averages over energy, so counts and shares are approximate.", "A shell's centre is the mean energy of the middle 80% of its filled states, over all its element's atoms, and its marks are the means around their 10% and 90% points. Its count includes its share of the bonds, so a formally empty shell has one too.", "Energies are from the Fermi level, and states are counted down to −12 eV, or −17 for Ti 3d, Sn 5s and Sn 5p. A shell may have gaps between its marks, so its centre is a mean and needn't be a level. Weight in a distant band can pull a mark far out, and the centre too.", "Densities of states are of both spins, and are converged to about 5%, except beside narrow peaks and in dips. Those at the Fermi level are averaged over about 0.1 eV, so beside a steep edge they take in its tail.", "The rest of the states lies in shells that aren't named, such as most elements' outer s, or in no orbital, as between the atoms. Most metals' empty p shells aren't projected on, so their neighbours' counts and shares take in part of that weight.", "These states are calculated without spin–orbit coupling, which would split Sn 5p.", "The remaining notes are on the crystal's structure and ground state.", "r²SCAN puts the magnetic metals Cr, Fe and Co too low in energy beside many of their compounds, so one that has been made can seem unstable, most of all where that element is among its competing phases. r²SCAN puts grey tin, the reference for Sn, about 0.1 eV per atom too far below white tin, the metal (against the real difference in Mehl et al., arXiv:2010.07168). So a metal's formation energy can be about 0.1 eV too high for each Sn atom, as our fit to measured intermetallics also finds, with a wide scatter. That changes its energy above the hull only where elemental Sn is a competing phase.", "r²SCAN can give a metal moments that are too large, or that the real one lacks, and can choose the wrong order."], "structure": {"cell": {"a": 5.3, "c": 8.545}, "sites": [["Ti", "1a", 0, 0, 0], ["Co", "6i", 0.5, 0, 0.2479], ["Sn", "2c", "1/3", "2/3", 0], ["Sn", "2d", "1/3", "2/3", 0.5], ["Sn", "2e", 0, 0, 0.3272]], "relaxed_in": "r²SCAN", "starting_structure": "a guess, made by putting other elements into a known structure and scaling its cell"}, "values": {"filled_shells": {"Ti 3d": {"electrons_per_atom": 3.0, "centre_eV": -1.67, "lower_mark_eV": -5.0, "upper_mark_eV": -0.4}, "Co 3d": {"electrons_per_atom": 7.9, "centre_eV": -2.22, "lower_mark_eV": -4.0, "upper_mark_eV": -0.7}, "Sn 5s": {"electrons_per_atom": 1.4, "centre_eV": -8.2, "lower_mark_eV": -11.0, "upper_mark_eV": -3.7}, "Sn 5p": {"electrons_per_atom": 2.9, "centre_eV": -4.08, "lower_mark_eV": -8.4, "upper_mark_eV": -1.4}}, "states_at_the_fermi_level_per_eV_per_atom": 0.4, "mean_states_per_eV_per_atom_in_ranges_from_the_fermi_level": {"−1.5 to 0 eV": 0.88, "−0.3 to 0 eV": 0.38, "0 to 0.3 eV": 0.6, "0 to 1.5 eV": 0.7}, "shares_at_the_fermi_level_percent": {"Co 3d": 76, "Sn 5p": 10, "Ti 3d": 9, "Sn 5s": 1, "the rest": 4}, "states_at_the_fermi_level_per_eV_per_atom_of_its_element": {"Ti 3d": 0.49, "Co 3d": 0.66, "Sn 5s": 0.01, "Sn 5p": 0.083}}, "ground_state": {"method": "r²SCAN", "program": "our DFT code", "energy_above_hull_meV_per_atom": 159, "magnetic_order": "antiferromagnetic"}, "notes_on_the_results": {"notes": ["Within 1.5 eV of the Fermi level the density of states, per eV and atom and averaged over about 0.1 eV, is highest (1.41) at −0.60 eV. Within 1.5 eV of the Fermi level it is lowest (0.38) at −0.10 eV."]}, "run_times": {"this_property": ["Our DFT code, r²SCAN single point with density of states (26 atoms, 192 k-points, 784-point k-mesh for the density of states, spin-polarised): 93 s on 16 vCPUs (AMD EPYC)."]}}